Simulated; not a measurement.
{"formula": "Tl3Mn2Br2Cl5", "space_group": "I4/mmm", "property": "refractive index and optical absorption", "method": {"name": "r²SCAN+U+rVV10 by independent particles, moved to HSE06's gap, without excitons, local fields, phonons or spin–orbit coupling", "program": "dft", "known_error": "We have no test on magnets, and in our tests on 54 other crystals with direct gaps over 1.2 eV, it missed the refractive index measured below the gap by 3% on average."}, "notes": ["In a magnet one shift for all transitions is crude, and those within an ion's own shell, which colour many such crystals, are missing. If p, d or f levels of Tl form a band edge, spin–orbit coupling mixes them, which can brighten a weak or forbidden transition, though not one that parity forbids, and can shrink the spread between polarisations.", "Spin–orbit coupling, which is left out, narrows the band gap by an estimated 0.32 eV, and may move the onsets by as much.", "The onsets share the error of HSE06's gap. In our tests on 44 magnetic insulators of 3d metals, HSE06 missed the measured gap, mostly an edge of absorption, by 0.7 eV on average, and was usually too wide.", "The remaining notes are on the crystal's structure and ground state.", "In our tests on five chlorides and bromides, the gap in r²SCAN with a U was up to 1.5 eV too narrow.", "With spin–orbit coupling a gap in r²SCAN+U+rVV10 is usually too narrow, so it needn't be nearer the real one than the gap without.", "r²SCAN+U+rVV10 can choose the wrong magnetic order, or give one to a crystal that really has none."], "caution": "Some of these results are doubtful; see the notes after them.", "structure": {"cell": {"a": 4.978, "c": 26.379}, "sites": [["Tl", "2a", 0, 0, 0], ["Tl", "4e", 0, 0, 0.1792], ["Mn", "4e", 0, 0, 0.4039], ["Br", "4e", 0, 0, 0.3031], ["Cl", "2b", 0, 0, 0.5], ["Cl", "8g", 0, 0.5, 0.0926]], "relaxed_in": "r²SCAN+U+rVV10 (U = 1.7 eV on Mn)", "starting_structure": "a calculated one from the Alexandria database"}, "values": {"refractive_index_at_long_wavelengths": 2.03, "electronic_permittivity": 4.13, "refractive_index_at_589_nm": 2.09, "refractive_index_at_589_nm_by_polarisation": {"across c": 2.09, "along c": 2.11}, "birefringence_at_long_wavelengths": 0.018, "birefringence_at_589_nm": 0.02, "abbe_number": 23, "onset_of_direct_absorption_at_1_per_μm_eV": 4.57, "onset_above_band_gap_eV": 0.03, "onset_of_direct_absorption_at_10_per_μm_eV": 4.85, "direct_absorption_at_589_nm_per_μm": 0, "efficiency_of_an_ideal_solar_cell_0.5_μm_thick_by_direct_absorption_percent": 0.0}, "ground_state": {"method": "r²SCAN+U+rVV10", "program": "dft", "energy_above_hull_meV_per_atom": 9, "magnetic_order": "antiferromagnetic"}, "notes_on_the_results": {"notes": ["Every transition is moved up by 0.57 eV, which makes the least direct gap 4.55 eV, as in HSE06. That is also its band gap, to within 0.02 eV.", "The transition across r²SCAN+U+rVV10's least direct gap is weak: its Kane energy 2|p|²/m is 0.25 eV, as a mean over polarisations (0.36 across c and 0.02 along c). Several states lie at each end, and the Kane energy is summed over those at one end. The first transition at that point whose mean Kane energy is 1 eV or more lies 0.18 eV higher.", "Some polarisation reaches 1 per μm at 4.55 eV, and at 4.74 eV all of them do, a spread of 0.19 eV. By axis, it is first reached at 4.55 eV across c and 4.74 eV along c. In between, the strongest absorption falls back to 1.6 per μm, at 4.66 eV.", "Up to 12 eV, the mean ε₂, smoothed by 0.1 eV, has peaks of 8.9 at 6.6 eV and 3.2 at 11.0 eV.", "The order of its spins splits polarisations that the given structure makes alike, so the spread of the onsets is unsure, and the birefringence may owe something to that order."]}, "run_times": {"this_property": ["HSE06 single point with band energies (24 atoms, 15 k-points, bands at 10 k-points, spin-polarised): 51 s on 32 vCPUs (Intel Xeon).", "r²SCAN+U+rVV10 single point with independent-particle optics (24 atoms, 64 k-points, 32-point k-mesh for the optics, 255 bands, k·p interpolation between the k-points, spin-polarised): 2.5 min on 16 vCPUs (Intel Xeon).", "r²SCAN+U+rVV10 single point with independent-particle optics (24 atoms, 64 k-points, 1 k-point for the optics, 78 empty bands, spin-polarised): 1.7 min on 16 vCPUs (Intel Xeon).", "Together these used 94 vCPU-minutes."]}}